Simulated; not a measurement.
{"formula": "Co2Ni5Pt2", "space_group": "C2/m", "property": "relaxed structure and formation energy", "method": {"name": "r²SCAN", "program": "dft", "known_error": "On magnetic metals in our tests, it missed measured formation enthalpies by 0.08 eV per atom and volumes by 2% on average. Its competing phases and elements may have used any of our builds. Put on one zero, their energies agreed within 0.13 meV per atom in nine of ten, but about one magnetic run in fifty ended in another state."}, "notes": ["A learned potential took the relaxation's first steps, and DFT finished it. No distortion of lower symmetry was looked for, except any that an order of spins or orbitals brings, so the crystal may be unstable against one.", "The values with spin–orbit coupling rest on a further run, with no atom moved and the spins started along c. All the others leave it out.", "The hull is built from a list of measured and predicted phases of these elements, in the same method. Most of those were relaxed by a learned potential and then loosely by DFT, which in a few left the potential's cell as it was.", "In our tests the cohesive energies of 22 transition metals missed by 0.4 eV per atom on average, and a compound carries its elements' errors in proportion.", "The states at the Fermi level are averaged over about 0.1 eV.", "A label such as Ni1 counts that element's sites, in the structure's order.", "The formation energy is relative to ferromagnetic fcc Co (lower in r²SCAN than its usual form), ferromagnetic fcc Ni and fcc Pt.", "Our list of phases has no other structure of this formula, so none was compared.", "r²SCAN puts the magnetic metals Cr, Fe and Co too low in energy beside many of their compounds, so one that has been made can seem unstable, most of all where that element is among its competing phases. In our tests, the formation energies of CoSb, Co₂P, Zr₂Co, HfCo₂, FeGe, FeSi and Cr₃Si lay about 0.1 to 0.2 eV per atom above measured ones, but those of Pt's alloys with Cr or Fe (CrPt₃, FePt, FePt₃ and Fe₃Pt) lay about as far below.", "r²SCAN can give a metal moments that are too large, or that the real one lacks, and can choose the wrong order."], "values": {"formation_energy_eV_per_atom": -0.059, "energy_above_hull_meV_per_atom": 33, "cohesive_energy_eV_per_atom": 4.96, "band_gap_eV": 0.0, "states_at_fermi_level_per_eV_per_atom": 0.94, "unenhanced_sommerfeld_coefficient_mJ_per_K2_per_mol_of_atoms": 2.22, "density_g_per_cm3": 12.53, "volume_Å3_per_atom": 11.8, "magnetic_order": "ferromagnetic", "kind_of_order_is_decided_in_this_method": true, "net_moment_μB_per_formula_unit": 8.48, "formation_energy_with_spin_orbit_eV_per_atom": -0.056, "band_gap_with_spin_orbit_eV": 0.0, "states_at_fermi_level_with_spin_orbit_per_eV_per_atom": 0.95, "dimensions_of_bonding": 3, "is_polar": false, "nearest_neighbours_Å": {"Co–Ni": 2.44, "Ni–Ni": 2.48, "Ni–Pt": 2.53}, "neighbours": {"Co": "7 Ni at 2.44 to 2.60 Å, 4 Pt (2 at 2.60 and 2 at 2.62 Å) and 1 Co at 2.67 Å [cuboctahedron]", "Ni1": "4 Pt at 2.54 Å, 2 Co at 2.55 Å and 6 Ni (2 at 2.57 and 4 at 2.60 Å) [cuboctahedron]", "Ni2": "6 Ni at 2.48 to 2.58 Å, 3 Co (2 at 2.49 and 1 at 2.60 Å) and 3 Pt (1 at 2.53 and 2 at 2.57 Å) [cuboctahedron]", "Ni3": "3 Co (1 at 2.44 and 2 at 2.53 Å), 7 Ni (3 at 2.48, 2 at 2.55 and 2 at 2.60 Å) and 2 Pt at 2.55 and 2.58 Å [cuboctahedron]", "Pt": "7 Ni at 2.53 to 2.58 Å, 4 Co (2 at 2.60 and 2 at 2.62 Å) and 1 Pt at 2.64 Å [cuboctahedron]"}, "lowest_mixture_of_other_formulas": [{"formula": "Ni3Pt", "space_group": "Pm-3m", "share_of_atoms": 0.469, "formation_energy_eV_per_atom": -0.09, "structure_is_from": "the Materials Project"}, {"formula": "Co2NiPt", "space_group": "Cmcm", "share_of_atoms": 0.42, "formation_energy_eV_per_atom": -0.117, "structure_is_from": "our own calculations"}, {"formula": "CoNi8", "space_group": "I4/mmm", "share_of_atoms": 0.111, "formation_energy_eV_per_atom": -0.007, "structure_is_from": "Alexandria"}], "energy_above_that_mixture_meV_per_atom": 33}, "structure": {"cell": {"a": 10.785, "b": 3.631, "c": 5.723, "beta": 108.55}, "sites": [["Co", "4i", 0.1166, 0, 0.6753], ["Ni", "2a", 0, 0, 0], ["Ni", "4i", 0.2259, 0, 0.3313], ["Ni", "4i", 0.328, 0, -0.0006], ["Pt", "4i", 0.4433, 0, 0.6728]], "relaxed_in": "r²SCAN", "before_relaxation": {"source": "a calculated one from the Alexandria database", "space_group": "C2/m", "cell": {"a": 10.916, "b": 3.636, "c": 5.793, "beta": 108.52}, "sites": [["Co", "4i", 0.1169, 0, 0.675], ["Ni", "2a", 0, 0, 0], ["Ni", "4i", 0.2257, 0, 0.3309], ["Ni", "4i", 0.3289, 0, 0.0002], ["Pt", "4i", 0.4431, 0, 0.6716]]}}, "run_times": {"relaxation_and_ground_state": ["The learned potential PET-OMat, first guess at the structure, which DFT may not use (9 atoms): 13 s on 4 vCPUs (AMD EPYC).", "r²SCAN single point, 2 runs (9 atoms): 14 s (360 k-points, light settings) and 16 s (100 k-points, spin-polarised) on 4 vCPUs (AMD EPYC).", "r²SCAN single point, 39 runs (spin-polarised): from 10 s (9 atoms, 384 k-points, light settings) to 79 s (18 atoms, 540 k-points) on 16 vCPUs (AMD EPYC), summing to 17 min.", "r²SCAN relaxation, 4 runs (spin-polarised): from 25 s (9 atoms, 360 k-points, 6 steps) to 74 s (18 atoms, 180 k-points, 8 steps) on 16 vCPUs (AMD EPYC), summing to 3.4 min.", "r²SCAN single point (9 atoms, 360 k-points, spin-polarised, light settings): 2.5 min on 16 vCPUs (AMD EPYC).", "r²SCAN single point with band energies, 2 runs (9 atoms, 972 k-points, bands at 293 k-points, spin-polarised): 37 to 40 s each on 16 vCPUs (AMD EPYC).", "r²SCAN single point with density of states (9 atoms, 225 k-points, 1,800-point k-mesh for the density of states, spin-polarised): 27 s on 16 vCPUs (AMD EPYC).", "r²SCAN+SOC single point with density of states (9 atoms, 225 k-points, 1,800-point k-mesh for the density of states): 84 s on 16 vCPUs (AMD EPYC).", "Together these used 7.0 vCPU-hours."]}}